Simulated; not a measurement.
{"formula": "CoWO3F2", "space_group": "Cmcm", "property": "a calculation that gave no result", "of": {"calculation": "magnetocrystalline anisotropy", "settings": {"functional": "r2SCAN", "self-consistent": false}}, "method": {"name": "magnetocrystalline anisotropy, for the crystal as relaxed in r²SCAN+U (U = 2.3 eV on Co and 3 eV on W)", "program": "dft"}, "notes": ["The remaining notes are on the crystal's structure and ground state.", "In our tests on oxides, the gap in r²SCAN with a U missed measured ones by 0.5 eV on average, and was about as often too wide as too narrow.", "r²SCAN+U can choose the wrong magnetic order, or give one to a crystal that really has none."], "structure": {"cell": {"a": 3.625, "b": 10.15, "c": 9.647}, "sites": [["Co", "4a", 0, 0, 0], ["W", "4c", 0, 0.2707, 0.25], ["O", "4c", 0, 0.8199, 0.25], ["O", "8f", 0, 0.1605, 0.1105], ["F", "8f", 0, 0.4319, 0.1072]], "relaxed_in": "r²SCAN+U (U = 2.3 eV on Co and 3 eV on W)", "starting_structure": "a calculated one from the Open Quantum Materials Database"}, "ground_state": {"method": "r²SCAN+U", "program": "dft", "energy_above_hull_meV_per_atom": 17, "magnetic_order": "antiferromagnetic"}, "notes_on_the_results": {"notes": ["The anisotropy is not settled, since the spins' response to spin–orbit coupling comes out unstable. An unstable response may be the method's fault, or the calculated collinear order may be no minimum.", "The remaining notes are on the crystal's structure and ground state.", "The crystal's relaxation began in space group P2_1/m with 14 atoms in the primitive cell, and ended within 0.03 Å of the higher symmetry of space group Cmcm."]}, "run_times": {"this_calculation": ["r²SCAN single point with force-theorem magnetic anisotropy (28 atoms, 45 k-points, spin-polarised): 71 s on 16 vCPUs (AMD EPYC).", "pymatgen, Ewald sums of magnetic dipoles: 1 s on 4 vCPUs (AMD EPYC).", "r²SCAN single point with force-theorem magnetic anisotropy, stopped by an error, 3 runs (28 atoms, 45 k-points, 360-point k-mesh for the non-self-consistent bands, spin-polarised): 4.8 to 5.5 min each on 16 vCPUs (AMD EPYC), summing to 16 min.", "Together these used 4.5 vCPU-hours."]}}